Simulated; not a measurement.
{"formula": "Ag3O", "space_group": "P2_1/m", "property": "electric field gradients and quadrupole couplings", "method": {"name": "r²SCAN", "program": "dft", "known_error": "In our tests on 74 crystals, 83 quadrupole couplings of various elements lay typically 10% from the measured ones, and within 25% four times in five, though small ones can be far off."}, "notes": ["The gradients are for atoms at rest. Vzz is the tensor's principal value of largest size. A coupling is the size of eQVzz/h, for the isotope's tabulated quadrupole moment Q (Stone, IAEA, INDC(NDS)-0833, 2021). A site's number counts its element's sites in the structure's order."], "caution": "Some of these results are doubtful; see the notes after them.", "structure": {"cell": {"a": 6.187, "b": 2.985, "c": 6.733, "beta": 104.16}, "sites": [["Ag", "2e", 0.0833, 0.25, 0.3604], ["Ag", "2e", 0.2167, 0.25, 0.952], ["Ag", "2e", 0.6079, 0.25, 0.3312], ["O", "2e", 0.6898, 0.25, 0.7747]], "relaxed_in": "r²SCAN", "starting_structure": "a calculated one from the Alexandria database"}, "values": {"sites": {"Ag1": {"Vzz_1e21_V_per_m2": 5.52, "asymmetry": 0.68}, "Ag2": {"Vzz_1e21_V_per_m2": 9.9, "asymmetry": 0.32}, "Ag3": {"Vzz_1e21_V_per_m2": 8.45, "asymmetry": 0.47}, "O": {"Vzz_1e21_V_per_m2": -3.9, "asymmetry": 0.14, "Vzz_axis": "along b", "isotope": "17O", "quadrupole_coupling_size_MHz": 2.41, "highest_NQR_line_MHz": 0.721}}}, "ground_state": {"method": "r²SCAN", "program": "dft", "energy_above_hull_meV_per_atom": 49, "magnetic_order": "none"}, "notes_on_the_results": {"notes": ["By Löwdin's projections, O's p orbital along the axis of Vzz holds 1.75 electrons, and the two across it 1.68 each on average. These counts move charge from anions to cations, so they compare only between sites with like neighbours, and to about 0.03 electron. In our tests an imbalance of under 0.2 electron followed the gradient poorly.", "At Ag1, Ag2 and Ag3, a coarser mesh of k-points may change the gradient by up to a quarter, or by 0.04 × 10²¹ V/m² where it is small.", "The remaining notes are on the crystal's structure and ground state.", "The crystal lies 49 meV per atom above another structure of this formula, a measured one (COD 7109278) in space group P-31m."]}, "run_times": {"this_property": ["r²SCAN single point with electric field gradients, 2 runs (8 atoms): 18 s (3,300 k-points) and 26 s (1,568 k-points) on 16 vCPUs.", "r²SCAN single point (8 atoms, 720 k-points): 22 s on 16 vCPUs (Intel Xeon).", "Together these used 18 vCPU-minutes."]}}